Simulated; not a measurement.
{"formula": "RbSb(SO4)2", "space_group": "R32", "property": "band gap", "method": {"name": "HSE06, without phonons or spin–orbit coupling, but for the values that name the coupling", "program": "dft", "known_error": "In our tests on crystals other than halides to which it gave 4 to 6 eV, HSE06 missed 14 measured band gaps by 0.4 eV on average, nearly always too narrow, and 28 edges of absorption by as much, either way."}, "notes": ["HSE06's band edges were sought on its k-mesh, at points where the ground state's bands lie at or near their edges, and where its own levels pointed to a narrower gap. So a place that symmetry doesn't fix is usually taken from those bands, and is only rough.", "The change that spin–orbit coupling makes to the gap is from HSE06 made self-consistent with it.", "Coordinates of k are in the reciprocal axes of the conventional cell."], "structure": {"cell": {"a": 4.993, "c": 25.669}, "sites": [["Rb", "3a", 0, 0, 0], ["Sb", "3b", 0, 0, 0.5], ["S", "6c", 0, 0, 0.2438], ["O", "6c", 0, 0, 0.3002], ["O", "18f", 0.0083, 0.7236, 0.2234]], "relaxed_in": "r²SCAN", "starting_structure": "a calculated one, made by putting other elements into a structure from the Materials Project or the Crystallography Open Database and relaxing it with the learned potential PET-OMat"}, "values": {"band_gap_eV": 5.22, "gap_type": "indirect, but nearly direct", "valence_top_at": "near k = (0, 0.2, 1.46)", "conduction_bottom_at": "near k = (0, 0.18, 0.17)", "least_direct_gap_eV": 5.23, "least_direct_gap_at": "near k = (0.03, 0.21, 0.17)", "band_gap_with_spin_orbit_eV": 4.9, "gap_type_with_spin_orbit": "indirect", "least_direct_gap_with_spin_orbit_eV": 4.94}, "ground_state": {"method": "r²SCAN", "program": "dft", "energy_above_hull_meV_per_atom": 54, "band_gap_eV": 4.34, "band_gap_with_spin_orbit_eV": 4.03, "magnetic_order": "none"}, "notes_on_the_results": {"notes": ["The remaining notes are on the crystal's structure and ground state.", "The crystal lies 54 meV per atom above another structure of this formula, one built by analogy with a form of KSbS₂O₈, in space group P2_1/c."]}, "run_times": {"this_property": ["HSE06 single point with band energies, 2 runs (12 atoms): 14 s (25 k-points, bands at 5 k-points) and 20 s (32 k-points, bands at 4 k-points) on 16 vCPUs (AMD EPYC).", "HSE06+SOC single point with band energies (12 atoms, 25 k-points, bands at 5 k-points): 1.7 min on 16 vCPUs (AMD EPYC).", "Together these used 37 vCPU-minutes."]}}